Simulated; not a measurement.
{"material": "amorphous Hf₀.₉Sc₀.₁O₁.₆₇N₀.₁₉ on GaN", "family": "amorphous insulators on GaN and silicon carbide", "design": {"channel": "GaN", "host": "Hf", "guest": "Sc", "share": 0.1, "nitrogen": 0.1}, "what": "one periodic stack of amorphous Hf₀.₉Sc₀.₁O₁.₆₇N₀.₁₉ and GaN(0001), with two interfaces", "formula": "Ga120Hf34Sc4H18N128O71", "method": "Quenched from the melt with the learned potential PET-MAD, and partly relaxed in r²SCAN with the channel's inner planes held. The barriers use this stack's line-up, HSE06 edges for the channel, and dielectric-dependent PBE0 edges for the vibrating glass. The channel is two mirrored halves, whose backs are capped with hydrogen and face each other across a gap.", "check_against_measurements": {"summary": "Barriers for holes were compared with 18 photoemission values from three groups, mostly of simple oxides on GaN. A change of insulator within one group's values was 0.63 eV off, against 1.03 eV for predicting no change, but among the metal oxides alone it was hardly better than predicting no change. Barriers for electrons failed the same check (1.6 eV off, no better than no change), and oxynitrides, the interface's own dipole and the other properties are unchecked.", "properties": {"barrier for holes": {"bar": "missed, with an error in a change of 0.63 eV, where 0.5 was allowed and predicting no change gives 1.03", "least_change_taken_as_resolved": "0.65 eV"}}, "failed": {"barrier for electrons": "an error in a change of 1.63 eV, against a bar of 0.50 and 1.60 for predicting no change"}}, "known_limit": "Against 12 measured cases on GaN and SiC, ten of this method's conduction edges were within about 0.8 eV, as often high as low. MgO's was about 3 eV too low, and that of an oxide of Al and Ti 1.5 eV too high. So a change in the barrier for electrons between insulators was no better than predicting none.", "caveats": ["By our own rule, a cell is partly crystallised if its cations' strongest Bragg peak is over half a perfect crystal's. Glassy ones have 0.15 to 0.4 of it, and some lie between.", "The hybrid's gaps of these glasses can miss those of real films by about 2 eV either way. Silica's is 9.9 eV against a measured 8.9 (Afanas'ev and Stesmans, 2000), and MgO's barriers on GaN are 2.3 eV for holes and 0.1 for electrons, against a measured 1.2 and 2.8 (Supardan and colleagues, 2019)."], "against_photoemission": "This very pair wasn't compared. In the check's HfO₂ on GaN, the barrier for holes is 0.31 eV above the median of 2 series of measurements (whose values span 1.3 eV). Nitrogen moves the valence edge, and this design may miss by another amount.", "quench_ps": 13.8, "partly_crystallised": false, "strongest_bragg_peak_of_the_cations": 0.317, "barriers_ev": {"electrons": 1.282, "holes": 0.81}, "r2scan_gap_at_one_k_point_ev": 2.264, "largest_force_left_ev_angstrom": 0.038, "structure_from_learned_potential": {"lattice_angstrom": [[9.567, 5.524, 0.0], [-9.567, 5.524, 0.0], [0.0, 0.0, 44.43]], "sites_fractional": [["Ga", 0.999, 0.5027, 0.6317], ["Ga", 0.1694, 0.8339, 0.6311], ["Ga", 0.001, 0.0009, 0.6318], ["Ga", 0.1685, 0.3368, 0.6311], ["Ga", 0.3342, 0.6666, 0.6282], ["Ga", 0.3328, 0.1669, 0.6321], ["Ga", 0.5015, 0.4953, 0.6289], ["Ga", 0.6659, 0.8316, 0.6315], ["Ga", 0.5017, 0.0014, 0.6308], ["Ga", 0.674, 0.3339, 0.6327], ["Ga", 0.8358, 0.6705, 0.6321], ["Ga", 0.8347, 0.1646, 0.6321], ["N", 0.1655, 0.6654, 0.6166], ["N", 0.3336, 0.0012, 0.6171], ["N", 0.1678, 0.1677, 0.6172], ["N", 0.3346, 0.4996, 0.6157], ["N", 0.5017, 0.8356, 0.616], ["N", 0.5038, 0.328, 0.6174], ["N", 0.669, 0.6663, 0.6166], ["N", 0.8341, 0.9994, 0.6173], ["N", 0.6702, 0.1664, 0.6174], ["N", 0.8329, 0.5019, 0.6172], ["N", 0.0043, 0.8372, 0.6173], ["N", 0.9987, 0.3347, 0.6179], ["Ga", 0.1659, 0.6663, 0.5727], ["Ga", 0.3332, 0.0003, 0.5732], ["Ga", 0.1668, 0.1665, 0.5733], ["Ga", 0.3332, 0.4995, 0.5723], ["Ga", 0.5009, 0.8342, 0.5726], ["Ga", 0.5007, 0.3319, 0.5732], ["Ga", 0.6677, 0.6671, 0.573], ["Ga", 0.8335, 0.0001, 0.5733], ["Ga", 0.6673, 0.1668, 0.5733], ["Ga", 0.8328, 0.5001, 0.5733], ["Ga", 0.0006, 0.834, 0.5733], ["Ga", 0.9996, 0.3335, 0.5735], ["N", 0.0, 0.5, 0.5586], ["N", 0.1667, 0.8333, 0.5586], ["N", 0.0, 0.0, 0.5586], ["N", 0.1667, 0.3333, 0.5586], ["N", 0.3333, 0.6667, 0.5586], ["N", 0.3333, 0.1667, 0.5586], ["N", 0.5, 0.5, 0.5586], ["N", 0.6667, 0.8333, 0.5586], ["N", 0.5, 0.0, 0.5586], ["N", 0.6667, 0.3333, 0.5586], ["N", 0.8333, 0.6667, 0.5586], ["N", 0.8333, 0.1667, 0.5586], ["Ga", 0.0, 0.5, 0.5146], ["Ga", 0.1667, 0.8333, 0.5146], ["Ga", 0.0, 0.0, 0.5146], ["Ga", 0.1667, 0.3333, 0.5146], ["Ga", 0.3333, 0.6667, 0.5146], ["Ga", 0.3333, 0.1667, 0.5146], ["Ga", 0.5, 0.5, 0.5146], ["Ga", 0.6667, 0.8333, 0.5146], ["Ga", 0.5, 0.0, 0.5146], ["Ga", 0.6667, 0.3333, 0.5146], ["Ga", 0.8333, 0.6667, 0.5146], ["Ga", 0.8333, 0.1667, 0.5146], ["N", 0.1667, 0.6667, 0.5002], ["N", 0.3333, 1.0, 0.5002], ["N", 0.1667, 0.1667, 0.5002], ["N", 0.3333, 0.5, 0.5002], ["N", 0.5, 0.8333, 0.5002], ["N", 0.5, 0.3333, 0.5002], ["N", 0.6667, 0.6667, 0.5002], ["N", 0.8333, 1.0, 0.5002], ["N", 0.6667, 0.1667, 0.5002], ["N", 0.8333, 0.5, 0.5002], ["N", 0.0, 0.8333, 0.5002], ["N", 1.0, 0.3333, 0.5002], ["Ga", 0.1667, 0.6667, 0.4561], ["Ga", 0.3333, 1.0, 0.4561], ["Ga", 0.1667, 0.1667, 0.4561], ["Ga", 0.3333, 0.5, 0.4561], ["Ga", 0.5, 0.8333, 0.4561], ["Ga", 0.5, 0.3333, 0.4561], ["Ga", 0.6667, 0.6667, 0.4561], ["Ga", 0.8333, 1.0, 0.4561], ["Ga", 0.6667, 0.1667, 0.4561], ["Ga", 0.8333, 0.5, 0.4561], ["Ga", 0.0, 0.8333, 0.4561], ["Ga", 1.0, 0.3333, 0.4561], ["N", 0.0, 0.5, 0.4417], ["N", 0.1667, 0.8333, 0.4417], ["N", 0.0, 0.0, 0.4417], ["N", 0.1667, 0.3333, 0.4417], ["N", 0.3333, 0.6667, 0.4417], ["N", 0.3333, 0.1667, 0.4417], ["N", 0.5, 0.5, 0.4417], ["N", 0.6667, 0.8333, 0.4417], ["N", 0.5, 0.0, 0.4417], ["N", 0.6667, 0.3333, 0.4417], ["N", 0.8333, 0.6667, 0.4417], ["N", 0.8333, 0.1667, 0.4417], ["Ga", 0.0, 0.5, 0.3977], ["Ga", 0.1667, 0.8333, 0.3977], ["Ga", 0.0, 0.0, 0.3977], ["Ga", 0.1667, 0.3333, 0.3977], ["Ga", 0.3333, 0.6667, 0.3977], ["Ga", 0.3333, 0.1667, 0.3977], ["Ga", 0.5, 0.5, 0.3977], ["Ga", 0.6667, 0.8333, 0.3977], ["Ga", 0.5, 0.0, 0.3977], ["Ga", 0.6667, 0.3333, 0.3977], ["Ga", 0.8333, 0.6667, 0.3977], ["Ga", 0.8333, 0.1667, 0.3977], ["N", 0.1667, 0.6667, 0.3833], ["N", 0.3333, 1.0, 0.3833], ["N", 0.1667, 0.1667, 0.3833], ["N", 0.3333, 0.5, 0.3833], ["N", 0.5, 0.8333, 0.3833], ["N", 0.5, 0.3333, 0.3833], ["N", 0.6667, 0.6667, 0.3833], ["N", 0.8333, 1.0, 0.3833], ["N", 0.6667, 0.1667, 0.3833], ["N", 0.8333, 0.5, 0.3833], ["N", 0.0, 0.8333, 0.3833], ["N", 1.0, 0.3333, 0.3833], ["H", 0.3333, 1.0, 0.3603], ["H", 0.1667, 0.1667, 0.3603], ["H", 0.3333, 0.5, 0.3603], ["H", 0.5, 0.8333, 0.3603], ["H", 0.6667, 0.6667, 0.3603], ["H", 0.6667, 0.1667, 0.3603], ["H", 0.8333, 0.5, 0.3603], ["H", 0.0, 0.8333, 0.3603], ["H", 1.0, 0.3333, 0.3603], ["Ga", 0.9978, 0.5012, 0.9998], ["Ga", 0.1611, 0.8272, 0.0027], ["Ga", 0.9944, 0.9994, 0.9983], ["Ga", 0.1639, 0.3318, 0.9993], ["Ga", 0.3268, 0.6643, 0.9982], ["Ga", 0.3287, 0.1636, 0.0027], ["Ga", 0.4955, 0.5005, 0.0007], ["Ga", 0.6643, 0.8358, 0.0001], ["Ga", 0.4914, 0.9936, 0.0014], ["Ga", 0.6622, 0.3281, 0.0009], ["Ga", 0.8294, 0.6653, 0.0004], ["Ga", 0.8281, 0.1637, 0.9996], ["N", 0.1625, 0.6626, 0.0157], ["N", 0.3272, 0.9967, 0.0157], ["N", 0.1613, 0.1647, 0.0149], ["N", 0.3291, 0.4996, 0.0141], ["N", 0.4947, 0.8281, 0.0142], ["N", 0.4975, 0.3332, 0.0141], ["N", 0.6629, 0.6664, 0.0142], ["N", 0.8306, 0.0002, 0.0146], ["N", 0.662, 0.1624, 0.0149], ["N", 0.8285, 0.4973, 0.0143], ["N", 0.9943, 0.8321, 0.0144], ["N", 0.9959, 0.3321, 0.0127], ["Ga", 0.1667, 0.6658, 0.0589], ["Ga", 0.3328, 0.9995, 0.0593], ["Ga", 0.1651, 0.1662, 0.0584], ["Ga", 0.3326, 0.5003, 0.0581], ["Ga", 0.4991, 0.8319, 0.0582], ["Ga", 0.5001, 0.3337, 0.0586], ["Ga", 0.6664, 0.6668, 0.0583], ["Ga", 0.8334, 0.0001, 0.0583], ["Ga", 0.6666, 0.166, 0.0586], ["Ga", 0.8332, 0.4999, 0.0583], ["Ga", 0.999, 0.8336, 0.0583], ["Ga", 0.9996, 0.3332, 0.0577], ["N", 0.0, 0.5, 0.0729], ["N", 0.1667, 0.8333, 0.0729], ["N", 0.0, 0.0, 0.0729], ["N", 0.1667, 0.3333, 0.0729], ["N", 0.3333, 0.6667, 0.0729], ["N", 0.3333, 0.1667, 0.0729], ["N", 0.5, 0.5, 0.0729], ["N", 0.6667, 0.8333, 0.0729], ["N", 0.5, 0.0, 0.0729], ["N", 0.6667, 0.3333, 0.0729], ["N", 0.8333, 0.6667, 0.0729], ["N", 0.8333, 0.1667, 0.0729], ["Ga", 0.0, 0.5, 0.1169], ["Ga", 0.1667, 0.8333, 0.1169], ["Ga", 0.0, 0.0, 0.1169], ["Ga", 0.1667, 0.3333, 0.1169], ["Ga", 0.3333, 0.6667, 0.1169], ["Ga", 0.3333, 0.1667, 0.1169], ["Ga", 0.5, 0.5, 0.1169], ["Ga", 0.6667, 0.8333, 0.1169], ["Ga", 0.5, 0.0, 0.1169], ["Ga", 0.6667, 0.3333, 0.1169], ["Ga", 0.8333, 0.6667, 0.1169], ["Ga", 0.8333, 0.1667, 0.1169], ["N", 0.1667, 0.6667, 0.1313], ["N", 0.3333, 1.0, 0.1313], ["N", 0.1667, 0.1667, 0.1313], ["N", 0.3333, 0.5, 0.1313], ["N", 0.5, 0.8333, 0.1313], ["N", 0.5, 0.3333, 0.1313], ["N", 0.6667, 0.6667, 0.1313], ["N", 0.8333, 1.0, 0.1313], ["N", 0.6667, 0.1667, 0.1313], ["N", 0.8333, 0.5, 0.1313], ["N", 0.0, 0.8333, 0.1313], ["N", 1.0, 0.3333, 0.1313], ["Ga", 0.1667, 0.6667, 0.1754], ["Ga", 0.3333, 1.0, 0.1754], ["Ga", 0.1667, 0.1667, 0.1754], ["Ga", 0.3333, 0.5, 0.1754], ["Ga", 0.5, 0.8333, 0.1754], ["Ga", 0.5, 0.3333, 0.1754], ["Ga", 0.6667, 0.6667, 0.1754], ["Ga", 0.8333, 1.0, 0.1754], ["Ga", 0.6667, 0.1667, 0.1754], ["Ga", 0.8333, 0.5, 0.1754], ["Ga", 0.0, 0.8333, 0.1754], ["Ga", 1.0, 0.3333, 0.1754], ["N", 0.0, 0.5, 0.1898], ["N", 0.1667, 0.8333, 0.1898], ["N", 0.0, 0.0, 0.1898], ["N", 0.1667, 0.3333, 0.1898], ["N", 0.3333, 0.6667, 0.1898], ["N", 0.3333, 0.1667, 0.1898], ["N", 0.5, 0.5, 0.1898], ["N", 0.6667, 0.8333, 0.1898], ["N", 0.5, 0.0, 0.1898], ["N", 0.6667, 0.3333, 0.1898], ["N", 0.8333, 0.6667, 0.1898], ["N", 0.8333, 0.1667, 0.1898], ["Ga", 0.0, 0.5, 0.2338], ["Ga", 0.1667, 0.8333, 0.2338], ["Ga", 0.0, 0.0, 0.2338], ["Ga", 0.1667, 0.3333, 0.2338], ["Ga", 0.3333, 0.6667, 0.2338], ["Ga", 0.3333, 0.1667, 0.2338], ["Ga", 0.5, 0.5, 0.2338], ["Ga", 0.6667, 0.8333, 0.2338], ["Ga", 0.5, 0.0, 0.2338], ["Ga", 0.6667, 0.3333, 0.2338], ["Ga", 0.8333, 0.6667, 0.2338], ["Ga", 0.8333, 0.1667, 0.2338], ["N", 0.1667, 0.6667, 0.2482], ["N", 0.3333, 1.0, 0.2482], ["N", 0.1667, 0.1667, 0.2482], ["N", 0.3333, 0.5, 0.2482], ["N", 0.5, 0.8333, 0.2482], ["N", 0.5, 0.3333, 0.2482], ["N", 0.6667, 0.6667, 0.2482], ["N", 0.8333, 1.0, 0.2482], ["N", 0.6667, 0.1667, 0.2482], ["N", 0.8333, 0.5, 0.2482], ["N", 0.0, 0.8333, 0.2482], ["N", 1.0, 0.3333, 0.2482], ["H", 0.3333, 1.0, 0.2712], ["H", 0.1667, 0.1667, 0.2712], ["H", 0.3333, 0.5, 0.2712], ["H", 0.5, 0.8333, 0.2712], ["H", 0.6667, 0.6667, 0.2712], ["H", 0.6667, 0.1667, 0.2712], ["H", 0.8333, 0.5, 0.2712], ["H", 0.0, 0.8333, 0.2712], ["H", 1.0, 0.3333, 0.2712], ["Hf", 0.3277, 0.3251, 0.9367], ["Hf", 0.5768, 0.0553, 0.759], ["O", 0.6811, 0.8373, 0.9584], ["Hf", 0.3543, 0.8332, 0.6962], ["N", 0.3986, 0.6666, 0.8408], ["O", 0.1534, 0.501, 0.9048], ["O", 0.993, 0.1404, 0.7259], ["O", 0.6741, 0.3106, 0.9586], ["O", 0.596, 0.2118, 0.7875], ["Sc", 0.664, 0.609, 0.8122], ["O", 0.3503, 0.6787, 0.67], ["O", 0.0513, 0.8623, 0.7268], ["O", 0.4644, 0.4477, 0.8316], ["O", 0.4896, 0.4831, 0.6697], ["O", 0.1435, 0.3489, 0.8422], ["O", 0.8299, 0.601, 0.7921], ["Hf", 0.8669, 0.0393, 0.9274], ["O", 0.1836, 0.8119, 0.6731], ["O", 0.9051, 0.4336, 0.7888], ["N", 0.6832, 0.0225, 0.901], ["Hf", 0.6263, 0.1229, 0.9351], ["O", 0.307, 0.3071, 0.788], ["O", 0.6601, 0.9666, 0.7312], ["Sc", 0.3356, 0.5732, 0.8847], ["Hf", 0.8121, 0.4837, 0.9343], ["O", 0.8396, 0.2404, 0.8493], ["O", 0.982, 0.7703, 0.837], ["O", 0.5389, 0.6783, 0.8991], ["O", 0.209, 0.1374, 0.9094], ["N", 0.9965, 0.0028, 0.9557], ["Hf", 0.5483, 0.4356, 0.8732], ["O", 0.853, 0.5825, 0.7347], ["Hf", 0.1336, 0.9679, 0.8212], ["O", 0.3249, 0.1693, 0.6751], ["Sc", 0.5044, 0.1961, 0.6957], ["Hf", 0.8146, 0.9755, 0.6993], ["O", 0.9948, 0.201, 0.8981], ["N", 0.3531, 0.3906, 0.8909], ["O", 0.299, 0.069, 0.7911], ["O", 0.2524, 0.3904, 0.7318], ["O", 0.1374, 0.3932, 0.7829], ["Hf", 0.2101, 0.5607, 0.748], ["O", 0.7171, 0.6049, 0.8556], ["O", 0.2362, 0.1454, 0.7385], ["O", 0.2926, 0.659, 0.958], ["O", 0.7946, 0.8324, 0.7296], ["Sc", 0.8008, 0.9602, 0.8055], ["O", 0.8057, 0.1403, 0.957], ["Hf", 0.8626, 0.811, 0.8662], ["O", 0.409, 0.7112, 0.7255], ["Hf", 0.971, 0.3998, 0.8839], ["O", 0.9906, 0.5252, 0.9583], ["O", 0.5421, 0.3277, 0.7313], ["O", 0.801, 0.6388, 0.9583], ["O", 0.1848, 0.3333, 0.9581], ["Hf", 0.3922, 0.8221, 0.814], ["O", 0.8778, 0.697, 0.6721], ["O", 0.0168, 0.5079, 0.8441], ["Hf", 0.1601, 0.2092, 0.873], ["Hf", 0.1635, 0.6742, 0.9309], ["Hf", 0.3302, 0.9269, 0.8785], ["O", 0.0274, 0.0105, 0.8555], ["O", 0.9988, 0.0224, 0.6742], ["Hf", 0.9697, 0.3292, 0.8137], ["O", 0.4823, 0.104, 0.8998], ["O", 0.3822, 0.9086, 0.7737], ["N", 0.661, 0.8229, 0.6738], ["N", 0.7359, 0.8638, 0.8459], ["O", 0.0226, 0.0153, 0.79], ["O", 0.9655, 0.5688, 0.9031], ["O", 0.8383, 0.1611, 0.6757], ["O", 0.5746, 0.2901, 0.8502], ["O", 0.1561, 0.8201, 0.961], ["Hf", 0.1619, 0.1872, 0.6963], ["O", 0.1656, 0.3321, 0.6719], ["Hf", 0.0043, 0.6846, 0.6994], ["O", 0.0305, 0.449, 0.7279], ["O", 0.4217, 0.0244, 0.7257], ["Hf", 0.5841, 0.8513, 0.8729], ["Hf", 0.5011, 0.6418, 0.6898], ["O", 0.732, 0.2521, 0.7347], ["Hf", 0.8685, 0.3291, 0.6991], ["N", 0.7393, 0.7757, 0.7845], ["Hf", 0.2364, 0.9533, 0.7514], ["Hf", 0.6029, 0.7742, 0.7534], ["Hf", 0.0211, 0.6379, 0.8109], ["Hf", 0.3153, 0.4891, 0.8136], ["O", 0.484, 0.0077, 0.6722], ["O", 0.2856, 0.1483, 0.8443], ["O", 0.2038, 0.6436, 0.7924], ["Hf", 0.647, 0.159, 0.8677], ["O", 0.7714, 0.3091, 0.9034], ["O", 0.9015, 0.1593, 0.7884], ["O", 0.5764, 0.433, 0.7837], ["O", 0.1614, 0.8629, 0.9048], ["O", 0.2401, 0.8522, 0.8355], ["O", 0.3231, 0.1593, 0.9603], ["Hf", 0.7305, 0.4061, 0.7629], ["Hf", 0.8932, 0.7628, 0.7585], ["O", 0.4273, 0.5937, 0.7768], ["O", 0.6916, 0.3146, 0.6748], ["Hf", 0.1576, 0.9863, 0.9401], ["O", 0.5609, 0.593, 0.7294], ["N", 0.5119, 0.9705, 0.8483], ["Hf", 0.6559, 0.6757, 0.935], ["O", 0.0837, 0.8151, 0.7826], ["O", 0.4841, 0.992, 0.9606], ["O", 0.4918, 0.5018, 0.9576], ["O", 0.3459, 0.774, 0.8963], ["O", 0.5989, 0.9159, 0.7888], ["Hf", 0.4296, 0.4058, 0.7489], ["O", 0.8231, 0.8393, 0.9087], ["Hf", 0.4431, 0.2496, 0.8108], ["O", 0.6578, 0.5011, 0.9115], ["O", 0.9789, 0.5073, 0.6739], ["O", 0.1954, 0.7383, 0.7287], ["Hf", 0.0979, 0.1984, 0.765]]}, "structure_after_r2scan": {"lattice_angstrom": [[9.567, 5.524, 0.0], [-9.567, 5.524, 0.0], [0.0, 0.0, 44.43]], "sites_fractional": [["Ga", 0.0009, 0.5056, 0.6318], ["Ga", 0.1712, 0.8363, 0.6313], ["Ga", 0.0032, 0.0037, 0.6318], ["Ga", 0.17, 0.3392, 0.6311], ["Ga", 0.3362, 0.6695, 0.6285], ["Ga", 0.3346, 0.1689, 0.6319], ["Ga", 0.503, 0.4979, 0.6292], ["Ga", 0.6683, 0.8347, 0.6319], ["Ga", 0.5036, 0.0042, 0.6307], ["Ga", 0.6762, 0.3368, 0.6326], ["Ga", 0.8379, 0.6729, 0.6325], ["Ga", 0.8366, 0.1679, 0.6321], ["N", 0.1675, 0.6681, 0.6167], ["N", 0.3351, 0.0033, 0.617], ["N", 0.1696, 0.1703, 0.6172], ["N", 0.3363, 0.5024, 0.6158], ["N", 0.5037, 0.8382, 0.6161], ["N", 0.5056, 0.3307, 0.6175], ["N", 0.6708, 0.6688, 0.6168], ["N", 0.8364, 0.0026, 0.6174], ["N", 0.6721, 0.1692, 0.6172], ["N", 0.8351, 0.5046, 0.6172], ["N", 0.0062, 0.8397, 0.6174], ["N", 0.0004, 0.3374, 0.6179], ["Ga", 0.1661, 0.6666, 0.5728], ["Ga", 0.3333, 0.0005, 0.5732], ["Ga", 0.1671, 0.1668, 0.5733], ["Ga", 0.3334, 0.4999, 0.5724], ["Ga", 0.5012, 0.8345, 0.5727], ["Ga", 0.501, 0.3323, 0.5733], ["Ga", 0.6679, 0.6674, 0.5732], ["Ga", 0.8337, 0.0004, 0.5734], ["Ga", 0.6676, 0.1672, 0.5733], ["Ga", 0.8331, 0.5007, 0.5734], ["Ga", 0.0008, 0.8343, 0.5734], ["Ga", 0.9998, 0.3339, 0.5735], ["N", 0.0, 0.5, 0.5586], ["N", 0.1667, 0.8333, 0.5586], ["N", 0.0, 0.0, 0.5586], ["N", 0.1667, 0.3333, 0.5586], ["N", 0.3333, 0.6667, 0.5586], ["N", 0.3333, 0.1667, 0.5586], ["N", 0.5, 0.5, 0.5586], ["N", 0.6667, 0.8333, 0.5586], ["N", 0.5, 0.0, 0.5586], ["N", 0.6667, 0.3333, 0.5586], ["N", 0.8333, 0.6667, 0.5586], ["N", 0.8333, 0.1667, 0.5586], ["Ga", 0.0, 0.5, 0.5146], ["Ga", 0.1667, 0.8333, 0.5146], ["Ga", 0.0, 0.0, 0.5146], ["Ga", 0.1667, 0.3333, 0.5146], ["Ga", 0.3333, 0.6667, 0.5146], ["Ga", 0.3333, 0.1667, 0.5146], ["Ga", 0.5, 0.5, 0.5146], ["Ga", 0.6667, 0.8333, 0.5146], ["Ga", 0.5, 0.0, 0.5146], ["Ga", 0.6667, 0.3333, 0.5146], ["Ga", 0.8333, 0.6667, 0.5146], ["Ga", 0.8333, 0.1667, 0.5146], ["N", 0.1667, 0.6667, 0.5002], ["N", 0.3333, 1.0, 0.5002], ["N", 0.1667, 0.1667, 0.5002], ["N", 0.3333, 0.5, 0.5002], ["N", 0.5, 0.8333, 0.5002], ["N", 0.5, 0.3333, 0.5002], ["N", 0.6667, 0.6667, 0.5002], ["N", 0.8333, 1.0, 0.5002], ["N", 0.6667, 0.1667, 0.5002], ["N", 0.8333, 0.5, 0.5002], ["N", 0.0, 0.8333, 0.5002], ["N", 1.0, 0.3333, 0.5002], ["Ga", 0.1667, 0.6667, 0.4561], ["Ga", 0.3333, 1.0, 0.4561], ["Ga", 0.1667, 0.1667, 0.4561], ["Ga", 0.3333, 0.5, 0.4561], ["Ga", 0.5, 0.8333, 0.4561], ["Ga", 0.5, 0.3333, 0.4561], ["Ga", 0.6667, 0.6667, 0.4561], ["Ga", 0.8333, 1.0, 0.4561], ["Ga", 0.6667, 0.1667, 0.4561], ["Ga", 0.8333, 0.5, 0.4561], ["Ga", 0.0, 0.8333, 0.4561], ["Ga", 1.0, 0.3333, 0.4561], ["N", 0.0, 0.5, 0.4417], ["N", 0.1667, 0.8333, 0.4417], ["N", 0.0, 0.0, 0.4417], ["N", 0.1667, 0.3333, 0.4417], ["N", 0.3333, 0.6667, 0.4417], ["N", 0.3333, 0.1667, 0.4417], ["N", 0.5, 0.5, 0.4417], ["N", 0.6667, 0.8333, 0.4417], ["N", 0.5, 0.0, 0.4417], ["N", 0.6667, 0.3333, 0.4417], ["N", 0.8333, 0.6667, 0.4417], ["N", 0.8333, 0.1667, 0.4417], ["Ga", 0.0, 0.5, 0.3977], ["Ga", 0.1667, 0.8333, 0.3977], ["Ga", 0.0, 0.0, 0.3977], ["Ga", 0.1667, 0.3333, 0.3977], ["Ga", 0.3333, 0.6667, 0.3977], ["Ga", 0.3333, 0.1667, 0.3977], ["Ga", 0.5, 0.5, 0.3977], ["Ga", 0.6667, 0.8333, 0.3977], ["Ga", 0.5, 0.0, 0.3977], ["Ga", 0.6667, 0.3333, 0.3977], ["Ga", 0.8333, 0.6667, 0.3977], ["Ga", 0.8333, 0.1667, 0.3977], ["N", 0.1667, 0.6667, 0.3833], ["N", 0.3333, 1.0, 0.3833], ["N", 0.1667, 0.1667, 0.3833], ["N", 0.3333, 0.5, 0.3833], ["N", 0.5, 0.8333, 0.3833], ["N", 0.5, 0.3333, 0.3833], ["N", 0.6667, 0.6667, 0.3833], ["N", 0.8333, 1.0, 0.3833], ["N", 0.6667, 0.1667, 0.3833], ["N", 0.8333, 0.5, 0.3833], ["N", 0.0, 0.8333, 0.3833], ["N", 1.0, 0.3333, 0.3833], ["H", 0.3333, 1.0, 0.3603], ["H", 0.1667, 0.1667, 0.3603], ["H", 0.3333, 0.5, 0.3603], ["H", 0.5, 0.8333, 0.3603], ["H", 0.6667, 0.6667, 0.3603], ["H", 0.6667, 0.1667, 0.3603], ["H", 0.8333, 0.5, 0.3603], ["H", 0.0, 0.8333, 0.3603], ["H", 1.0, 0.3333, 0.3603], ["Ga", 0.9994, 0.5009, 0.9996], ["Ga", 0.1626, 0.827, 0.0025], ["Ga", 0.9956, 0.9986, 0.998], ["Ga", 0.1654, 0.3313, 0.9992], ["Ga", 0.3283, 0.6641, 0.9983], ["Ga", 0.3304, 0.1636, 0.0025], ["Ga", 0.4971, 0.5001, 0.0005], ["Ga", 0.6648, 0.8339, 0.0003], ["Ga", 0.4934, 0.9933, 0.0013], ["Ga", 0.6645, 0.3275, 0.0009], ["Ga", 0.8306, 0.6644, 0.0003], ["Ga", 0.8295, 0.1621, 0.9994], ["N", 0.1638, 0.6625, 0.0156], ["N", 0.3291, 0.9968, 0.0156], ["N", 0.1632, 0.1646, 0.0148], ["N", 0.3307, 0.4991, 0.0141], ["N", 0.4959, 0.8279, 0.0144], ["N", 0.4994, 0.3328, 0.014], ["N", 0.6643, 0.6652, 0.0144], ["N", 0.8317, 0.9991, 0.0145], ["N", 0.664, 0.1618, 0.0149], ["N", 0.8302, 0.4969, 0.0143], ["N", 0.9955, 0.8311, 0.0143], ["N", 0.9971, 0.3312, 0.0126], ["Ga", 0.1667, 0.6658, 0.0588], ["Ga", 0.333, 0.9996, 0.0591], ["Ga", 0.1654, 0.1663, 0.0583], ["Ga", 0.3327, 0.5003, 0.058], ["Ga", 0.4992, 0.8319, 0.0582], ["Ga", 0.5003, 0.3338, 0.0584], ["Ga", 0.6665, 0.6667, 0.0583], ["Ga", 0.8336, 0.0001, 0.0582], ["Ga", 0.6668, 0.1659, 0.0585], ["Ga", 0.8334, 0.5, 0.0583], ["Ga", 0.9991, 0.8336, 0.0582], ["Ga", 0.9997, 0.3331, 0.0576], ["N", 0.0, 0.5, 0.0729], ["N", 0.1667, 0.8333, 0.0729], ["N", 0.0, 0.0, 0.0729], ["N", 0.1667, 0.3333, 0.0729], ["N", 0.3333, 0.6667, 0.0729], ["N", 0.3333, 0.1667, 0.0729], ["N", 0.5, 0.5, 0.0729], ["N", 0.6667, 0.8333, 0.0729], ["N", 0.5, 0.0, 0.0729], ["N", 0.6667, 0.3333, 0.0729], ["N", 0.8333, 0.6667, 0.0729], ["N", 0.8333, 0.1667, 0.0729], ["Ga", 0.0, 0.5, 0.1169], ["Ga", 0.1667, 0.8333, 0.1169], ["Ga", 0.0, 0.0, 0.1169], ["Ga", 0.1667, 0.3333, 0.1169], ["Ga", 0.3333, 0.6667, 0.1169], ["Ga", 0.3333, 0.1667, 0.1169], ["Ga", 0.5, 0.5, 0.1169], ["Ga", 0.6667, 0.8333, 0.1169], ["Ga", 0.5, 0.0, 0.1169], ["Ga", 0.6667, 0.3333, 0.1169], ["Ga", 0.8333, 0.6667, 0.1169], ["Ga", 0.8333, 0.1667, 0.1169], ["N", 0.1667, 0.6667, 0.1313], ["N", 0.3333, 1.0, 0.1313], ["N", 0.1667, 0.1667, 0.1313], ["N", 0.3333, 0.5, 0.1313], ["N", 0.5, 0.8333, 0.1313], ["N", 0.5, 0.3333, 0.1313], ["N", 0.6667, 0.6667, 0.1313], ["N", 0.8333, 1.0, 0.1313], ["N", 0.6667, 0.1667, 0.1313], ["N", 0.8333, 0.5, 0.1313], ["N", 0.0, 0.8333, 0.1313], ["N", 1.0, 0.3333, 0.1313], ["Ga", 0.1667, 0.6667, 0.1754], ["Ga", 0.3333, 1.0, 0.1754], ["Ga", 0.1667, 0.1667, 0.1754], ["Ga", 0.3333, 0.5, 0.1754], ["Ga", 0.5, 0.8333, 0.1754], ["Ga", 0.5, 0.3333, 0.1754], ["Ga", 0.6667, 0.6667, 0.1754], ["Ga", 0.8333, 1.0, 0.1754], ["Ga", 0.6667, 0.1667, 0.1754], ["Ga", 0.8333, 0.5, 0.1754], ["Ga", 0.0, 0.8333, 0.1754], ["Ga", 1.0, 0.3333, 0.1754], ["N", 0.0, 0.5, 0.1898], ["N", 0.1667, 0.8333, 0.1898], ["N", 0.0, 0.0, 0.1898], ["N", 0.1667, 0.3333, 0.1898], ["N", 0.3333, 0.6667, 0.1898], ["N", 0.3333, 0.1667, 0.1898], ["N", 0.5, 0.5, 0.1898], ["N", 0.6667, 0.8333, 0.1898], ["N", 0.5, 0.0, 0.1898], ["N", 0.6667, 0.3333, 0.1898], ["N", 0.8333, 0.6667, 0.1898], ["N", 0.8333, 0.1667, 0.1898], ["Ga", 0.0, 0.5, 0.2338], ["Ga", 0.1667, 0.8333, 0.2338], ["Ga", 0.0, 0.0, 0.2338], ["Ga", 0.1667, 0.3333, 0.2338], ["Ga", 0.3333, 0.6667, 0.2338], ["Ga", 0.3333, 0.1667, 0.2338], ["Ga", 0.5, 0.5, 0.2338], ["Ga", 0.6667, 0.8333, 0.2338], ["Ga", 0.5, 0.0, 0.2338], ["Ga", 0.6667, 0.3333, 0.2338], ["Ga", 0.8333, 0.6667, 0.2338], ["Ga", 0.8333, 0.1667, 0.2338], ["N", 0.1667, 0.6667, 0.2482], ["N", 0.3333, 1.0, 0.2482], ["N", 0.1667, 0.1667, 0.2482], ["N", 0.3333, 0.5, 0.2482], ["N", 0.5, 0.8333, 0.2482], ["N", 0.5, 0.3333, 0.2482], ["N", 0.6667, 0.6667, 0.2482], ["N", 0.8333, 1.0, 0.2482], ["N", 0.6667, 0.1667, 0.2482], ["N", 0.8333, 0.5, 0.2482], ["N", 0.0, 0.8333, 0.2482], ["N", 1.0, 0.3333, 0.2482], ["H", 0.3333, 1.0, 0.2712], ["H", 0.1667, 0.1667, 0.2712], ["H", 0.3333, 0.5, 0.2712], ["H", 0.5, 0.8333, 0.2712], ["H", 0.6667, 0.6667, 0.2712], ["H", 0.6667, 0.1667, 0.2712], ["H", 0.8333, 0.5, 0.2712], ["H", 0.0, 0.8333, 0.2712], ["H", 1.0, 0.3333, 0.2712], ["Hf", 0.3288, 0.3255, 0.9365], ["Hf", 0.5842, 0.0652, 0.759], ["O", 0.6749, 0.8279, 0.959], ["Hf", 0.3606, 0.8418, 0.6963], ["N", 0.4022, 0.6724, 0.8409], ["O", 0.1565, 0.5042, 0.9049], ["O", 1.0, 0.1523, 0.7256], ["O", 0.6797, 0.3102, 0.9589], ["O", 0.6018, 0.2218, 0.7871], ["Sc", 0.6718, 0.6204, 0.8131], ["O", 0.356, 0.687, 0.6701], ["O", 0.0586, 0.8715, 0.7267], ["O", 0.472, 0.4578, 0.8315], ["O", 0.4913, 0.4884, 0.6699], ["O", 0.1504, 0.3595, 0.8425], ["O", 0.8374, 0.6119, 0.7924], ["Hf", 0.8744, 0.046, 0.9262], ["O", 0.189, 0.8189, 0.6731], ["O", 0.9088, 0.4393, 0.7887], ["N", 0.6899, 0.0241, 0.9011], ["Hf", 0.6299, 0.1235, 0.935], ["O", 0.3133, 0.3161, 0.7876], ["O", 0.6662, 0.9771, 0.7306], ["Sc", 0.3371, 0.5744, 0.884], ["Hf", 0.8145, 0.4828, 0.934], ["O", 0.8444, 0.2437, 0.8487], ["O", 0.992, 0.7771, 0.8369], ["O", 0.541, 0.6741, 0.8985], ["O", 0.2047, 0.1366, 0.9089], ["N", 0.9983, 0.0024, 0.9556], ["Hf", 0.5517, 0.4396, 0.8729], ["O", 0.8608, 0.5945, 0.7351], ["Hf", 0.1407, 0.9745, 0.8206], ["O", 0.3293, 0.1746, 0.6747], ["Sc", 0.5098, 0.2047, 0.6957], ["Hf", 0.82, 0.9835, 0.6994], ["O", 0.9995, 0.2079, 0.8973], ["N", 0.3545, 0.3912, 0.8908], ["O", 0.307, 0.0779, 0.7906], ["O", 0.2617, 0.4035, 0.7315], ["O", 0.1431, 0.401, 0.7826], ["Hf", 0.2176, 0.5701, 0.7479], ["O", 0.7277, 0.6057, 0.8562], ["O", 0.2424, 0.1552, 0.7379], ["O", 0.2946, 0.6609, 0.9583], ["O", 0.8039, 0.8457, 0.7302], ["Sc", 0.8077, 0.9652, 0.8065], ["O", 0.8088, 0.1382, 0.9569], ["Hf", 0.8705, 0.8129, 0.8662], ["O", 0.4163, 0.721, 0.7254], ["Hf", 0.9759, 0.4029, 0.8835], ["O", 0.9931, 0.5259, 0.9584], ["O", 0.5484, 0.3384, 0.7306], ["O", 0.8022, 0.6374, 0.9583], ["O", 0.1862, 0.333, 0.958], ["Hf", 0.4014, 0.8307, 0.8139], ["O", 0.8817, 0.6999, 0.6723], ["O", 0.0207, 0.5136, 0.8439], ["Hf", 0.1648, 0.2136, 0.872], ["Hf", 0.1674, 0.676, 0.9309], ["Hf", 0.3369, 0.9271, 0.8788], ["O", 0.0267, 0.0153, 0.8535], ["O", 0.0039, 0.0285, 0.674], ["Hf", 0.9768, 0.3372, 0.8134], ["O", 0.488, 0.1051, 0.8998], ["O", 0.3907, 0.9162, 0.7735], ["N", 0.6657, 0.828, 0.6742], ["N", 0.7365, 0.8538, 0.8453], ["O", 0.0277, 0.0135, 0.7875], ["O", 0.9684, 0.5706, 0.9031], ["O", 0.8433, 0.168, 0.6755], ["O", 0.5752, 0.2911, 0.8502], ["O", 0.1585, 0.8225, 0.961], ["Hf", 0.167, 0.1923, 0.6961], ["O", 0.1689, 0.3372, 0.6719], ["Hf", 0.0096, 0.6917, 0.7], ["O", 0.0369, 0.461, 0.7278], ["O", 0.4285, 0.0346, 0.7256], ["Hf", 0.5911, 0.8516, 0.8732], ["Hf", 0.5051, 0.6476, 0.69], ["O", 0.7398, 0.263, 0.7348], ["Hf", 0.8751, 0.3362, 0.6991], ["N", 0.7441, 0.7831, 0.7846], ["Hf", 0.2435, 0.9607, 0.7514], ["Hf", 0.6111, 0.7856, 0.7533], ["Hf", 0.0264, 0.6431, 0.8106], ["Hf", 0.3215, 0.4976, 0.8132], ["O", 0.489, 0.0147, 0.6719], ["O", 0.2873, 0.1587, 0.843], ["O", 0.2089, 0.6498, 0.7925], ["Hf", 0.6528, 0.1633, 0.8673], ["O", 0.7766, 0.3101, 0.9034], ["O", 0.9141, 0.1655, 0.7894], ["O", 0.5833, 0.4439, 0.7835], ["O", 0.1673, 0.8656, 0.9045], ["O", 0.2523, 0.8652, 0.8355], ["O", 0.3251, 0.1602, 0.9601], ["Hf", 0.7382, 0.4181, 0.7629], ["Hf", 0.9031, 0.7773, 0.7595], ["O", 0.4333, 0.6052, 0.7767], ["O", 0.6968, 0.3203, 0.6746], ["Hf", 0.16, 0.9877, 0.9398], ["O", 0.5698, 0.6048, 0.7294], ["N", 0.5207, 0.9728, 0.8488], ["Hf", 0.6579, 0.6744, 0.9347], ["O", 0.0942, 0.8211, 0.7826], ["O", 0.4881, 0.9933, 0.9607], ["O", 0.4929, 0.5003, 0.9576], ["O", 0.3507, 0.7743, 0.8969], ["O", 0.6103, 0.9295, 0.7888], ["Hf", 0.438, 0.4172, 0.7487], ["O", 0.8249, 0.8419, 0.9083], ["Hf", 0.4494, 0.2585, 0.8102], ["O", 0.6569, 0.496, 0.9118], ["O", 0.9838, 0.5131, 0.6739], ["O", 0.203, 0.7483, 0.7288], ["Hf", 0.1048, 0.2055, 0.7648]]}, "definitions": "The barrier for holes is the channel's valence edge less the insulator's, and that for electrons is the insulator's conduction edge less the channel's. By our own rule, the glass's valence edge passes over one filled level for every 20 anions, which in oxides usually puts it 0.2 to 0.7 eV under the highest, and with nitrogen can put it further. Its conduction edge passes over up to as many empty levels that are spread over fewer than ten atoms.", "run_times": ["r²SCAN and HSE06 on the channel's crystal (4 atoms): 11 s on 16 vCPUs (Intel Xeon).", "melt, quench and vibrations of the glass with PET-MAD, 6 runs (103 atoms): 1,043 to 2,090 s each on 4 vCPUs (AMD EPYC, Intel Xeon).", "r²SCAN relaxation of the glass in the DFT code, 6 runs (103 atoms): 337 to 747 s each on 16 vCPUs (AMD EPYC, Intel Xeon).", "levels of the glass in the DFT code, once with HSE06 and twice with dielectric-dependent PBE0, 6 runs (103 atoms): 491 to 1,050 s each on 16 vCPUs (AMD EPYC, Intel Xeon).", "melt and quench of the insulator on the channel with PET-MAD, 10 runs (285 atoms): 901 to 3,392 s each on 16 vCPUs (AMD EPYC, Intel Xeon).", "r²SCAN relaxation of the stack in the DFT code, 10 runs (375 atoms): 395 to 2,029 s each on 16 vCPUs (AMD EPYC, Intel Xeon)."]}